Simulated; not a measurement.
{"formula": "Ba3In4Ge2", "space_group": "C2/m", "property": "relaxed structure and formation energy", "method": {"name": "r²SCAN", "program": "dft", "known_error": "On alloys and other crystals with few anions or none in our tests, it missed measured formation enthalpies by 0.05 eV per atom and volumes by 1.5% on average. Its competing phases and elements may have used any of our builds. Put on one zero, their energies agreed within 0.13 meV per atom in nine of ten, but about one magnetic run in fifty ended in another state."}, "notes": ["The hull is built from a list of measured and predicted phases of these elements, in the same method. Most of those were relaxed by a learned potential and then loosely by DFT, which in a few left the potential's cell as it was.", "The states at the Fermi level are averaged over about 0.1 eV.", "A label such as Ba1 counts that element's sites, in the structure's order.", "The formation energy is relative to bcc Ba, tetragonal In and diamond Ge.", "Our list of phases has no other structure of this formula, so none was compared."], "structure": {"cell": {"a": 13.086, "b": 4.705, "c": 9.703, "beta": 96.71}, "sites": [["Ba", "2a", 0, 0, 0], ["Ba", "4i", 0.3268, 0, 0.342], ["In", "4i", 0.0346, 0, 0.3644], ["In", "4i", 0.2677, 0, 0.9295], ["Ge", "4i", 0.3768, 0, 0.7097]], "relaxed_in": "r²SCAN", "before_relaxation": {"source": "a calculated one from the Alexandria database", "space_group": "C2/m", "cell": {"a": 13.044, "b": 4.766, "c": 9.798, "beta": 98.42}, "sites": [["Ba", "2a", 0, 0, 0], ["Ba", "4i", 0.3247, 0, 0.3471], ["In", "4i", 0.0292, 0, 0.3597], ["In", "4i", 0.2626, 0, 0.924], ["Ge", "4i", 0.3788, 0, 0.7119]]}}, "values": {"formation_energy_eV_per_atom": -0.612, "energy_above_hull_meV_per_atom": 35, "cohesive_energy_eV_per_atom": 3.22, "band_gap_eV": 0.0, "states_at_fermi_level_per_eV_per_atom": 0.35, "unenhanced_sommerfeld_coefficient_mJ_per_K2_per_mol_of_atoms": 0.83, "density_g_per_cm3": 5.69, "volume_Å3_per_atom": 32.97, "magnetic_order": "none", "dimensions_of_bonding": 3, "is_polar": false, "nearest_neighbours_Å": {"In–Ge": 2.7, "Ba–In": 3.51, "Ba–Ge": 3.55}, "neighbours": {"Ba1": "8 In (2 at 3.51, 2 at 3.65 and 4 at 3.84 Å) and 4 Ge at 3.87 Å", "Ba2": "4 Ge (3 at 3.55 and 1 at 3.97 Å) and 8 In at 3.58 to 3.99 Å", "In1": "2 Ge at 2.76 Å, 1 In at 2.88 Å and 6 Ba at 3.51 to 3.97 Å", "In2": "1 Ge at 2.70 Å, 2 In at 2.79 Å and 6 Ba at 3.64 to 3.99 Å", "Ge": "3 In (1 at 2.70 and 2 at 2.76 Å) and 6 Ba (3 at 3.55, 2 at 3.87 and 1 at 3.97 Å)"}, "lowest_mixture_of_other_formulas": [{"formula": "BaIn2", "space_group": "Imma", "share_of_atoms": 0.667, "formation_energy_eV_per_atom": -0.655, "structure_is_from": "the Materials Project"}, {"formula": "BaGe2", "space_group": "Pnma", "share_of_atoms": 0.333, "formation_energy_eV_per_atom": -0.631, "structure_is_from": "the Materials Project"}], "energy_above_that_mixture_meV_per_atom": 35}, "notes_on_the_results": {"notes": ["DFT reaches this structure both by itself and after a learned potential has taken the relaxation's first steps. No distortion of lower symmetry was looked for, except any that an order of spins or orbitals brings, so the crystal may be unstable against one.", "No moments survive from a start with parallel spins."]}, "run_times": {"relaxation_and_ground_state": ["The learned potential PET-MAD, first guess at the structure, which DFT may not use (9 atoms): 12 s on 4 vCPUs (AMD EPYC).", "r²SCAN single point, 3 runs (9 atoms): from 14 s (120 k-points, light settings) to 18 s (30 k-points, spin-polarised) on 4 vCPUs (AMD EPYC), summing to 49 s.", "r²SCAN single point, 2 runs (9 atoms): 10 s (120 k-points, spin-polarised, light settings) and 12 s (375 k-points) on 16 vCPUs (AMD EPYC).", "r²SCAN relaxation (9 atoms, 144 k-points, 5 steps): 12 s on 16 vCPUs (AMD EPYC).", "r²SCAN relaxation (9 atoms, 48 k-points, 6 steps): 23 s on 4 vCPUs (AMD EPYC).", "r²SCAN single point with band energies (9 atoms, 162 k-points, bands at 236 k-points): 17 s on 16 vCPUs (AMD EPYC).", "Together these used 19 vCPU-minutes."]}}